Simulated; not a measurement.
{"formula": "LuRe2", "space_group": "P6_3/mmc", "property": "Raman spectrum", "method": {"name": "harmonic modes at Γ, from force constants by perturbation theory in r²SCAN", "program": "The DFT code, with our own scripts for the modes and their symmetries", "known_error": "In our tests on 8 metals, half of 23 measured Raman lines were met within 2.1%, but three were 13 to 15% off."}, "notes": ["The lines' areas aren't calculated.", "The k-points can move a metal's low modes far: in our tests a denser mesh raised one by half in one metal, and made a large imaginary one real in another.", "The values leave out spin–orbit coupling."], "caution": "Some of these results are doubtful; see the notes after them.", "structure": {"cell": {"a": 5.34, "c": 8.701}, "sites": [["Lu", "4f", "1/3", "2/3", 0.0621], ["Re", "2a", 0, 0, 0], ["Re", "6h", 0.8288, 0.6576, 0.25]], "relaxed_in": "r²SCAN", "starting_structure": "a calculated one from the Materials Project"}, "values": {"lines_allowed_by_symmetry": 7, "strongest_line_cm-1": null, "strongest_line_percent_of_area": null, "strongest_line_efficiency_1e-9_per_cm_per_sr": null, "total_efficiency_1e-9_per_cm_per_sr": null, "lines": [{"frequency_cm-1": 83, "symmetry": "E2g", "kinetic_energy_and_motion": "Re 91%"}, {"frequency_cm-1": 126, "symmetry": "E2g", "kinetic_energy_and_motion": "Lu 53%, Re 47%"}, {"frequency_cm-1": 127, "symmetry": "E1g", "kinetic_energy_and_motion": "Re 91%"}, {"frequency_cm-1": 139, "symmetry": "A1g", "kinetic_energy_and_motion": "Lu 99%"}, {"frequency_cm-1": 140, "symmetry": "E1g", "kinetic_energy_and_motion": "Lu 91%"}, {"frequency_cm-1": 165, "symmetry": "E2g", "kinetic_energy_and_motion": "Re 62%, Lu 38%"}, {"frequency_cm-1": 222, "symmetry": "A1g", "kinetic_energy_and_motion": "Re 99%"}], "optical_modes_by_where_symmetry_allows_them": {"Raman": "2A1g + 2E1g + 3E2g", "infrared": "2A2u + 3E1u", "neither Raman nor infrared": "A2g + 2B1g + B1u + 3B2u + 3E2u"}}, "ground_state": {"method": "r²SCAN", "program": "dft", "energy_above_hull_meV_per_atom": 0, "magnetic_order": "none"}, "notes_on_the_results": {"notes": ["In r²SCAN the crystal has no gap, so any laser would be in resonance.", "A separate calculation of its harmonic spectrum, by frozen waves, found no imaginary mode at its own wavevectors."]}, "run_times": {"this_property": ["r²SCAN DFPT Γ-point phonons with their ground state (12 atoms, 486 k-points): 32 min on 16 vCPUs (Intel Xeon)."]}}